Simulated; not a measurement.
{"formula": "Ca2Pd2Ga", "space_group": "C2/c", "property": "Seebeck coefficient against doping and temperature", "of": {"carriers": "holes"}, "method": {"name": "Boltzmann equation at a constant relaxation time, on HSE06's bands with spin–orbit coupling, as our own script fitted them to its levels and r²SCAN's", "program": "The DFT code and BoltzTraP2 26.3.1", "known_error": "In our tests on five undoped semimetals at 300 K, it had the wrong sign in two, and missed the measured coefficients by 8 to 79 μV/K, while it gave another, Fe₂VAl, a false gap of about 1 eV. In later tests with the DFT code on ScAs and WSi₂, whose bands overlap by over 1 eV, it had the right signs, and missed their small coefficients by up to 7 μV/K. Our only test on a doped crystal whose bands overlap by over 0.1 eV in r²SCAN was Cu₃SbSe₄, which is really a semiconductor, and there it missed measured coefficients by up to 370 μV/K."}, "notes": ["Each mass is that of one parabolic band with as many holes and the same conductivity or Seebeck coefficient. Those are of the holes alone, and count the undoped crystal's own among them.", "The values without an axis are for grains of all orientations side by side. In so low a symmetry the axes are the conductivity's principal ones, which are found anew at each doping and temperature.", "While one sign of carrier conducts, the coefficient depends on how the relaxation time changes with energy, and not on its length. The second set of values has scattering in proportion to the density of states, which in doped crystals missed measurements by more, nearly always falling short, and sometimes had the wrong sign. Among undoped semimetals it had the measured sign in CoSi, NbP, NbAs, TaAs and ScAs, but on r²SCAN's bands not in Fe₂VAl.", "Doping only moves the Fermi level in the static crystal's bands, which is crude at 10²¹ per cm³. Phonon drag and polarons are left out, and whether the crystal can be so doped or so heated isn't calculated."], "caution": "Some of these results are doubtful; see the notes after them.", "structure": {"cell": {"a": 9.877, "b": 5.682, "c": 7.802, "beta": 103.09}, "sites": [["Ca", "8f", 0.1499, 0.1359, 0.1497], ["Pd", "8f", 0.1278, 0.3679, 0.5026], ["Ga", "4e", 0, 0.6337, 0.25]], "relaxed_in": "r²SCAN", "starting_structure": "a calculated one from the Materials Project"}, "values": {"seebeck_coefficient_microvolt_per_K": null}, "ground_state": {"method": "r²SCAN", "program": "dft", "energy_above_hull_meV_per_atom": 0, "magnetic_order": "none"}, "notes_on_the_results": {"notes": ["The interpolation misses further points by about 17 meV, which is more than our check allows. So the figures are only a guide, and aren't counted as this crystal's values.", "The bands are r²SCAN's, corrected by a fit to HSE06's own levels at 62 k-points. Near the edges the fit misses a point that is left out of it by about 28 meV, on average.", "The bands have an overlap of 1.01 eV, against an overlap of 0.83 eV in r²SCAN with spin–orbit coupling. A narrow gap or an overlap can change much with the method, and these results with it. HSE06 was made self-consistent on a thin k-mesh, which can widen a narrow gap by about 0.05 eV.", "Within 0.3 eV of their top, the valence bands have maxima at a point near k = (0.02, 0, 0.21) (2 valleys) and at a point near k = (1, 0.33, −0.5) (2 valleys, 0.29 eV lower). Here k is in the reciprocal axes of the conventional cell. Valleys with a barrier of under 15 meV between them count as one.", "BoltzTraP2 interpolated the bands from 648 k-points that symmetry leaves distinct, and misses further points in and around the overlap by about 17 meV.", "If the real crystal has a gap, even HSE06 may leave it too narrow or closed, since the structure was relaxed without one, which can move the bonds that set it.", "The undoped crystal's own electrons and holes change the coefficient by 10 μV/K or more up to 10²¹ per cm³ at 300 K, up to 10²¹ at 600 K and up to 10²¹ at 900 K, and the second set's often at heavier doping and lower temperature too. Those values hang on the overlap, and on giving electrons and holes the same relaxation time.", "The undoped values hang on the overlap, and the coefficient above all on the assumption that electrons and holes have the same relaxation time. At 300, 600 and 900 K the two sets disagree even in its sign, so the bands alone don't settle it.", "The highest power factor is sought among the dopings of 10¹⁷ to 10²¹ per cm³ that give the coefficient the carriers' own sign, and leave the Fermi level within 0.5 eV of the overlap. At 600 and 900 K it is still rising at one of those limits. At 300, 600 and 900 K its coefficient is under 100 μV/K in size, so the carriers' own conduction of heat would leave a poor thermoelectric."]}, "run_times": {"this_property": ["r²SCAN+SOC single point with band energies, 12 runs (10 atoms, 240 k-points): from 25 s (bands at 9 k-points) to 67 s (bands at 99 k-points) on 16 vCPUs, summing to 9.6 min.", "Gaussian-process model of a hybrid's correction to the bands, 5 runs: 1 to 2 s each on 4 vCPUs (AMD EPYC), summing to 9 s.", "HSE06+SOC single point with band energies, 4 runs (10 atoms, 18 k-points, light settings): from 8.1 min (bands at 12 k-points) to 11 min (bands at 18 k-points) on 16 vCPUs (AMD EPYC), summing to 38 min.", "BoltzTraP2, band interpolation and Boltzmann transport (10 atoms, 10 bands, 648 irreducible k-points): 36 s on 4 vCPUs (AMD EPYC).", "BoltzTraP2, band interpolation and search for valleys (10 atoms, 10 bands, 648 irreducible k-points): 27 s on 4 vCPUs (AMD EPYC).", "Together these used 13 vCPU-hours."]}}